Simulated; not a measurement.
{"material": "amorphous Hf₅₈Lu₃₄Al₈ oxide", "family": "amorphous high-κ oxides", "design": {"base": "Hf", "second": "Al", "second_percent": 8, "third": "Lu", "third_percent": 34, "fourth": null, "fourth_percent": 0, "nitrogen": 0}, "nominal_atomic_percent": {"Al": 2.87, "Hf": 20.79, "Lu": 12.19, "O": 64.16}, "method": "One cell of this glass, which learned potentials quenched from the melt and DFT then relaxed. One cell's values scatter about the glass's. Springs kept the hot anions from pairing. So fast a quench leaves more disorder than a real glass has, and the composition may really crystallise or unmix. VASP then calculated the cells in r²SCAN+rVV10 at one k-point, without spin. A cell counts as relaxed if no force is over 0.15 eV/Å. A learned potential proposes how the ions follow a strain or a field, and directions in which it slides are pinned. That can leave one cell's modulus a fifth too high. The moduli are Voigt's averages, an upper bound. Neighbours are counted within 1.32 times the cation's usual distance to its three nearest anions, and their means are over the cations. The mean bond length averages each kind of bond's median. The formation energy is from the elements' crystals and molecules, whose runs had their own cutoff and k-meshes, with no correction. The electrons' responses are plain r²SCAN's. The spectrum is of independent electrons on a finer mesh, with the empty bands raised by HSE06's shift. Tauc's line is fitted where α is 30,000 to 200,000 per cm, and no gap is given where it ends well below the cells' lowest transitions. The index is at 633 nm, from ε∞ in a finite field, with that spectrum's dispersion.", "check_against_measurements": {"summary": "Against measurements on dense films and bulk glasses of oxides and oxynitrides, this method's mean error, and its root-mean-square error in a change, were: density 1% low and 5% (45 cases); Young's modulus 18% low and 21% (29 cases); index 1% high and 3% (34 cases); dielectric constant κ 3% low and 37% (76 cases); Tauc gap 13% low and 23% (31 cases, and 1 with no value). Over amorphous materials of all sorts, they were 1% high and 2% for 50 bond lengths, and 1% high and 13% for 53 coordination numbers. No formation energy or thermal conductivity was compared.", "properties": {"density": {"bar": "met", "least_change_taken_as_resolved": "12%"}, "Young's modulus": {"bar": "missed, with an error in a change of 21% (23% among films), against a bar of 11% and 64% for predicting no change", "least_change_taken_as_resolved": "26%"}, "refractive index": {"bar": "missed, with an error in a change of 4.1% among films, against a bar of 3.5% and 19% for predicting no change", "least_change_taken_as_resolved": "7%"}, "dielectric constant κ": {"bar": "missed, with an error in a change of 37% (45% among films), against a bar of 15% and 90% for predicting no change", "least_change_taken_as_resolved": "57%"}, "Tauc gap": {"bar": "missed, with an error in a change of 23%, against a bar of 9% and 39% for predicting no change", "least_change_taken_as_resolved": "26%"}, "mean bond length": {"bar": "missed, with an error in a change of 2.7% among films, against a bar of 2% and 22% for predicting no change", "least_change_taken_as_resolved": "4%"}, "mean coordination number": {"bar": "missed, with an error in a change of 13% (15% among films), against a bar of 10% and 69% for predicting no change", "least_change_taken_as_resolved": "17%"}}}, "atoms_in_the_cell": {"Al": 3, "Hf": 21, "Lu": 13, "O": 66}, "density_g_per_cm3": 9.084, "youngs_modulus_gpa": 150.797, "mean_coordination": 6.351, "mean_bond_length_angstrom": 2.151, "formation_energy_ev_per_atom": -3.735, "static_dielectric_constant": 16.952, "refractive_index": 2.025, "tauc_gap_ev": 5.543, "bulk_modulus_gpa": 120.172, "shear_modulus_gpa": 58.409, "electronic_dielectric_constant": 3.99, "hse06_gap_between_levels_at_gamma_ev": 5.472, "failures": [], "structure_from_the_learned_potential": {"cubic_cell_side_angstrom": 10.988, "positions_angstrom": {"Al": [[3.625, 1.27, 7.398], [8.342, 2.019, 4.066], [6.886, 7.997, 0.531]], "Hf": [[6.318, 3.138, 1.326], [4.625, 0.34, 1.729], [6.312, 10.662, 6.334], [1.799, 1.377, 10.493], [0.697, 1.274, 5.463], [2.549, 3.974, 6.412], [9.684, 2.315, 0.619], [2.428, 6.862, 8.912], [2.943, 8.661, 1.491], [9.363, 10.008, 5.623], [9.19, 7.321, 3.003], [10.767, 4.082, 8.983], [0.774, 9.837, 7.838], [9.414, 1.055, 8.625], [7.737, 10.751, 1.272], [8.786, 5.671, 0.206], [10.659, 4.636, 5.23], [3.804, 3.755, 9.331], [5.364, 2.498, 4.758], [4.807, 5.918, 0.751], [3.929, 10.02, 9.169]], "Lu": [[0.67, 7.711, 5.371], [10.784, 8.802, 10.957], [10.914, 10.829, 2.682], [3.069, 9.943, 4.964], [3.132, 5.897, 3.8], [7.846, 4.13, 6.839], [2.328, 2.573, 2.868], [5.432, 7.258, 6.814], [6.741, 5.315, 3.851], [6.111, 8.614, 3.641], [7.717, 9.632, 9.083], [1.278, 5.633, 0.662], [8.631, 6.963, 7.915]], "O": [[10.121, 9.004, 3.982], [8.52, 0.923, 10.485], [5.076, 6.628, 4.573], [8.169, 10.985, 7.362], [6.67, 9.648, 10.88], [1.895, 7.852, 10.66], [3.295, 5.283, 7.843], [7.053, 8.497, 7.485], [3.879, 10.003, 0.234], [2.187, 1.925, 6.605], [9.07, 2.901, 8.095], [6.165, 1.259, 0.761], [10.474, 4.22, 0.246], [1.761, 0.599, 3.897], [4.152, 8.073, 8.625], [8.788, 1.429, 2.3], [1.504, 7.969, 7.51], [10.072, 9.947, 9.157], [7.562, 9.751, 4.985], [3.88, 9.823, 2.922], [3.552, 3.726, 4.68], [8.999, 3.491, 4.897], [3.344, 5.586, 10.374], [8.522, 7.804, 10.158], [0.47, 1.598, 1.366], [9.814, 0.801, 4.591], [6.336, 10.613, 2.695], [0.929, 10.007, 5.727], [0.562, 3.922, 7.107], [5.256, 4.782, 2.301], [2.92, 10.482, 7.421], [3.041, 1.52, 1.031], [9.656, 10.126, 1.148], [7.069, 1.396, 5.268], [6.194, 4.116, 5.523], [6.913, 2.993, 3.285], [3.051, 6.687, 1.764], [4.243, 3.015, 7.476], [2.408, 8.012, 4.24], [5.174, 3.882, 10.785], [7.702, 7.171, 4.309], [10.583, 6.271, 4.058], [9.113, 5.257, 9.228], [5.061, 9.193, 5.594], [4.622, 0.874, 5.893], [5.278, 7.818, 1.43], [6.712, 6.26, 0.053], [6.845, 5.864, 7.514], [4.486, 1.901, 3.022], [10.34, 6.891, 1.041], [5.609, 10.667, 8.31], [3.525, 1.346, 9.253], [0.789, 3.039, 4.53], [0.767, 5.793, 9.378], [10.828, 2.011, 9.813], [8.033, 3.626, 0.515], [10.005, 8.565, 6.858], [1.93, 3.351, 9.84], [1.154, 9.429, 1.671], [9.453, 5.548, 6.543], [7.804, 8.542, 1.964], [1.619, 10.491, 9.657], [8.285, 5.665, 2.231], [1.972, 4.511, 2.298], [1.677, 5.604, 5.453], [10.781, 0.594, 7.205]]}}, "structure_relaxed_by_dft": {"cubic_cell_side_angstrom": 10.938, "positions_angstrom": {"Al": [[3.653, 1.241, 7.373], [8.322, 2.008, 4.069], [6.867, 7.948, 0.513]], "Hf": [[6.2, 3.076, 1.393], [4.606, 0.316, 1.684], [6.287, 10.595, 6.302], [1.758, 1.375, 10.459], [0.72, 1.279, 5.445], [2.566, 3.948, 6.386], [9.6, 2.273, 0.606], [2.416, 6.833, 8.877], [2.894, 8.597, 1.614], [9.322, 9.976, 5.604], [9.166, 7.292, 2.961], [10.721, 4.049, 8.933], [0.796, 9.78, 7.785], [9.388, 1.023, 8.573], [7.682, 10.693, 1.277], [8.702, 5.562, 0.223], [10.634, 4.626, 5.21], [3.787, 3.718, 9.296], [5.357, 2.475, 4.717], [4.777, 5.877, 0.744], [3.893, 9.997, 9.182]], "Lu": [[0.684, 7.681, 5.293], [10.734, 8.756, 10.889], [10.853, 10.803, 2.68], [3.071, 9.931, 4.948], [3.152, 5.823, 3.748], [7.837, 4.135, 6.851], [2.337, 2.562, 2.846], [5.36, 7.229, 6.816], [6.716, 5.295, 3.871], [6.083, 8.564, 3.622], [7.62, 9.661, 9.079], [1.241, 5.602, 0.636], [8.618, 6.991, 7.901]], "O": [[10.076, 8.968, 3.948], [8.436, 0.874, 10.396], [5.044, 6.594, 4.589], [8.143, 0.011, 7.298], [6.534, 9.604, 10.863], [1.868, 7.792, 10.626], [3.326, 5.272, 7.792], [6.984, 8.533, 7.443], [3.806, 9.916, 0.285], [2.206, 1.905, 6.596], [9.071, 2.883, 8.062], [6.147, 1.224, 0.719], [10.397, 4.171, 0.233], [1.797, 0.614, 3.872], [4.131, 8.058, 8.637], [8.753, 1.401, 2.312], [1.554, 7.927, 7.419], [10.042, 9.894, 9.093], [7.533, 9.696, 4.953], [3.904, 9.813, 2.94], [3.542, 3.661, 4.634], [8.973, 3.484, 4.903], [3.318, 5.54, 10.304], [8.428, 7.828, 10.122], [0.473, 1.62, 1.361], [9.776, 0.817, 4.588], [6.309, 10.597, 2.72], [0.934, 9.975, 5.668], [0.585, 3.876, 7.063], [5.19, 4.779, 2.335], [2.906, 10.429, 7.397], [3.034, 1.501, 1.015], [9.619, 10.131, 1.102], [7.046, 1.367, 5.243], [6.161, 4.068, 5.546], [6.934, 3.009, 3.302], [3.039, 6.618, 1.717], [4.259, 2.984, 7.44], [2.391, 7.996, 4.04], [5.13, 3.856, 10.771], [7.7, 7.143, 4.297], [10.549, 6.235, 4.005], [9.045, 5.228, 9.18], [5.028, 9.13, 5.578], [4.576, 0.844, 5.808], [5.286, 7.748, 1.487], [6.673, 6.211, 0.037], [6.833, 5.889, 7.492], [4.586, 2.005, 2.869], [10.258, 6.837, 1.026], [5.536, 10.712, 8.266], [3.495, 1.358, 9.235], [0.804, 3.036, 4.507], [0.735, 5.785, 9.295], [10.77, 1.973, 9.772], [7.95, 3.558, 0.553], [9.996, 8.531, 6.816], [1.884, 3.352, 9.782], [1.119, 9.392, 1.667], [9.465, 5.559, 6.537], [7.788, 8.528, 1.939], [1.625, 10.433, 9.621], [8.215, 5.632, 2.229], [1.919, 4.492, 2.295], [1.701, 5.591, 5.423], [10.763, 0.581, 7.168]]}}, "run_times": ["melt and quench on the learned potential PET-MAD-S 1.6 (with VASP's single points, to correct its pressure), 6 runs (98 to 103 atoms): 6,688 to 10,216 s each on 4 vCPUs (AMD EPYC).", "r²SCAN+rVV10 relaxation in VASP, 6 runs (98 to 103 atoms): 1,171 to 6,440 s each on 16 vCPUs (AMD EPYC, Intel Xeon).", "r²SCAN response to a field in VASP, 4 runs (98 to 103 atoms): 3,020 to 4,258 s each on 16 vCPUs (AMD EPYC).", "r²SCAN+rVV10 force constants in VASP, 4 runs (98 to 103 atoms): 1,193 to 2,186 s each on 16 vCPUs (AMD EPYC, Intel Xeon).", "r²SCAN+rVV10 elastic constants in VASP, 6 runs (98 to 103 atoms): 1,827 to 3,793 s each on 16 vCPUs (AMD EPYC).", "HSE06 levels in VASP, 4 runs (98 to 103 atoms): 510 to 1,032 s each on 16 vCPUs (AMD EPYC).", "r²SCAN optical spectrum in VASP, 4 runs (98 to 103 atoms): 1,170 to 2,197 s each on 16 vCPUs (AMD EPYC, Intel Xeon)."]}